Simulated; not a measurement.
{"formula": "HfTiS4", "space_group": "P2/m", "property": "Seebeck coefficient against doping and temperature", "of": {"carriers": "electrons"}, "method": {"name": "Boltzmann equation at a constant relaxation time, on r²SCAN's bands with spin–orbit coupling and without rVV10", "program": "The DFT code and BoltzTraP2 26.3.1", "known_error": "In our tests on 18 doped crystals with gaps under 1 eV in r²SCAN, it missed 76 measured coefficients by 24 μV/K in the median, and nine in ten by under 100."}, "notes": ["BoltzTraP2 interpolated the bands from 614 k-points that symmetry leaves distinct, and misses further points near the edges by about 1 meV.", "Each mass is that of one parabolic band with as many electrons and the same conductivity or Seebeck coefficient. Those are of the electrons alone, and count the undoped crystal's own among them.", "The values without an axis are for grains of all orientations side by side. In so low a symmetry the axes are the conductivity's principal ones, which are found anew at each doping and temperature.", "While one sign of carrier conducts, the coefficient depends on how the relaxation time changes with energy, and not on its length. The second set of values has scattering in proportion to the density of states, which in doped crystals missed measurements by more, nearly always falling short, and sometimes had the wrong sign.", "Doping only moves the Fermi level in the static crystal's bands, which is crude at 10²¹ per cm³. Phonon drag and polarons are left out, and whether the crystal can be so doped or so heated isn't calculated."], "caution": "Some of these results are doubtful; see the notes after them.", "structure": {"cell": {"a": 6.107, "b": 3.527, "c": 5.803, "beta": 90.07}, "sites": [["Hf", "1a", 0, 0, 0], ["Ti", "1e", 0.5, 0.5, 0], ["S", "2m", 0.344, 0, 0.2415], ["S", "2n", 0.1769, 0.5, 0.7517]], "relaxed_in": "r²SCAN+rVV10", "starting_structure": "a calculated one from the Alexandria database"}, "values": {"net_doping_per_cm3": [1e+18, 1e+19, 1e+20, 1e+21], "seebeck_coefficient_microvolt_per_K": {"300 K": [-563, -367, -190, -85], "600 K": [-190, -477, -304, -144], "900 K": [64, -96, -343, -182]}, "seebeck_coefficient_with_scattering_by_density_of_states_microvolt_per_K": {"300 K": [-481, -286, -112, -30], "600 K": [-86, -377, -208, -74], "900 K": [176, 49, -245, -114]}, "seebeck_coefficient_by_axis_microvolt_per_K": {"best conducting": {"300 K": [-566, -370, -193, -86], "600 K": [-458, -491, -306, -143], "900 K": [-163, -289, -353, -178]}, "second": {"300 K": [-566, -370, -194, -90], "600 K": [-252, -492, -314, -154], "900 K": [379, -154, -361, -198]}, "third": {"300 K": [-544, -348, -166, -53], "600 K": [352, -339, -258, -101], "900 K": [11, 336, -186, -138]}}, "conductivity_over_relaxation_time_1e18_per_ohm_m_s": {"300 K": [0.036, 0.36, 3.4, 28], "600 K": [0.074, 0.31, 2.9, 26], "900 K": [0.77, 0.77, 2.7, 24]}, "conductivity_over_relaxation_time_by_axis_1e18_per_ohm_m_s": {"best conducting": {"300 K": [0.065, 0.65, 6.2, 53], "600 K": [0.1, 0.56, 5.5, 49], "900 K": [0.91, 1.1, 4.9, 44]}, "second": {"300 K": [0.031, 0.31, 2.9, 26], "600 K": [0.059, 0.28, 2.7, 25], "900 K": [0.76, 0.67, 2.5, 24]}, "third": {"300 K": [0.012, 0.12, 1.1, 5.6], "600 K": [0.059, 0.085, 0.72, 4.8], "900 K": [0.63, 0.57, 0.6, 3.9]}}, "undoped_seebeck_coefficient_microvolt_per_K": {"300 K": 92, "600 K": 83, "900 K": 81}, "undoped_seebeck_coefficient_with_scattering_by_density_of_states_microvolt_per_K": {"300 K": -79, "600 K": 158, "900 K": 188}, "undoped_seebeck_coefficient_by_axis_microvolt_per_K": {"best conducting": {"300 K": 858, "600 K": 507, "900 K": -146}, "second": {"300 K": -653, "600 K": -279, "900 K": 381}, "third": {"300 K": -294, "600 K": -34, "900 K": 31}}, "undoped_conductivity_over_relaxation_time_1e18_per_ohm_m_s": {"300 K": 0.00012, "600 K": 0.071, "900 K": 0.77}, "undoped_conductivity_over_relaxation_time_by_axis_1e18_per_ohm_m_s": {"best conducting": {"300 K": 0.00017, "600 K": 0.082, "900 K": 0.9}, "second": {"300 K": 0.00013, "600 K": 0.08, "900 K": 0.79}, "third": {"300 K": 7.7e-05, "600 K": 0.052, "900 K": 0.64}}, "undoped_carriers_of_each_sign_per_cm3": {"300 K": 1600000000000000.0, "600 K": 1e+18, "900 K": 1.2e+19}, "fermi_level_above_the_conduction_band_bottom_eV": {"300 K": [-0.1, -0.04, 0.03, 0.16], "600 K": [-0.25, -0.15, -0.03, 0.13], "900 K": [-0.28, -0.25, -0.11, 0.1]}, "conductivity_mass_in_electron_masses": {"300 K": [0.78, 0.79, 0.83, 1.0], "600 K": [0.93, 0.94, 0.96, 1.1], "900 K": [1.1, 1.1, 1.1, 1.2]}, "seebeck_mass_in_electron_masses": {"300 K": [1.7, 1.7, 1.9, 3.0], "600 K": [2.4, 2.4, 2.5, 2.9], "900 K": [2.6, 2.6, 2.6, 2.7]}, "highest_power_factor_over_relaxation_time_1e10_W_per_m_K2_s": {"300 K": 20, "600 K": 54, "900 K": 79}, "doping_at_that_power_factor_per_cm3": {"300 K": 1e+21, "600 K": 1e+21, "900 K": 1e+21}, "seebeck_coefficient_at_that_power_factor_microvolt_per_K": {"300 K": -85, "600 K": -144, "900 K": -182}, "with_a_coefficient_of_at_least_100_microvolt_per_K": {"highest_power_factor_over_relaxation_time_1e10_W_per_m_K2_s": {"300 K": 19}, "doping_at_that_power_factor_per_cm3": {"300 K": 7e+20}, "seebeck_coefficient_at_that_power_factor_microvolt_per_K": {"300 K": -100}}, "gap_of_these_bands_eV": 0.55}, "ground_state": {"method": "r²SCAN+rVV10", "program": "dft", "energy_above_hull_meV_per_atom": 18, "magnetic_order": "none"}, "notes_on_the_results": {"notes": ["The undoped crystal's own electrons and holes change the coefficient by 10 μV/K or more up to 10¹⁹ per cm³ at 600 K and up to 10²⁰ at 900 K, and the second set's often at heavier doping and lower temperature too. Those values, of which some even have their sign reversed, hang on the gap, and on giving electrons and holes the same relaxation time. r²SCAN usually makes a gap too narrow. HSE06 gives these bands a gap of 1.08 eV.", "The bands have a gap of 0.55 eV, against a gap of 0.57 eV without spin–orbit coupling.", "Within 0.3 eV of their bottom, the conduction bands have minima at the zone-boundary point k = (0, 0, 0.5) (one valley), at the zone-boundary point k = (0.5, 0.5, −0.5) (one valley) and at the zone-boundary point k = (0.5, 0.5, −0.5) (one valley, 0.14 eV higher). Here k is in the reciprocal axes of the conventional cell. Valleys with a barrier of under 15 meV between them count as one.", "The undoped values hang on the gap, and the coefficient above all on the assumption that electrons and holes have the same relaxation time. At 300 K the two sets disagree even in its sign, so the bands alone don't settle it. At 300 K they hold only for a perfect crystal, since a real one's defects can outnumber so few carriers. At 300 K the coefficient can be tens of μV/K off, since the sums count no state over 18 kT from the Fermi level.", "The highest power factor is sought among the dopings of 10¹⁷ to 10²¹ per cm³ that give the coefficient the carriers' own sign, and leave the Fermi level within 0.5 eV of the gap. At 300, 600 and 900 K it is still rising at one of those limits. At 300 K its coefficient is under 100 μV/K in size, so the carriers' own conduction of heat would leave a poor thermoelectric.", "The remaining notes are on the crystal's structure and ground state.", "At its size, the gap in r²SCAN+rVV10 is typically 20 to 40% too narrow, by our tests, and can be under half the real one."]}, "run_times": {"this_property": ["r²SCAN single point, 2 runs (6 atoms): 6 s (72 k-points) and 12 s (288 k-points) on 4 vCPUs (AMD EPYC).", "r²SCAN single point with band energies (6 atoms, 180 k-points, bands at 290 k-points): 9 s on 16 vCPUs (AMD EPYC).", "r²SCAN single point with band energies (6 atoms, 180 k-points, bands at 66 k-points): 11 s on 4 vCPUs (AMD EPYC).", "r²SCAN+SOC single point with band energies, 3 runs (6 atoms, 144 k-points): from 10 s (bands at 91 k-points) to 52 s (bands at 297 k-points) on 16 vCPUs, summing to 88 s.", "BoltzTraP2, band interpolation and Boltzmann transport (6 atoms, 7 bands, 614 irreducible k-points): 10 s on 4 vCPUs (Intel Xeon).", "BoltzTraP2, band interpolation and search for valleys (6 atoms, 7 bands, 614 irreducible k-points): 7 s on 4 vCPUs (Intel Xeon).", "Together these used 29 vCPU-minutes."]}}